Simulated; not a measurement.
{"formula": "Cr5Al8", "space_group": "R3m", "property": "magnetic ground state among collinear orders", "method": {"name": "r²SCAN", "program": "dft", "known_error": "On metals of V to Ni other than oxides and halides in our tests, it told rightly whether a magnet has a net moment or is an antiferromagnet in 82 of 96, made strong magnets' net moments 14% too large on average, and gave moments to 13 of 22 that have no magnetic order."}, "notes": ["The moments are spins alone, and a site's is that within a sphere whose radius is about 0.4 of its atom's shortest bond.", "A label such as Cr1 counts that element's sites, in the structure's order.", "Moments that are too large can reverse the polarisation's sign, as they do in iron.", "r²SCAN puts the magnetic metals Cr, Fe and Co too low in energy beside many of their compounds, so one that has been made can seem unstable, most of all where that element is among its competing phases.", "In our tests r²SCAN made most magnetic metals' net moments too large, a few by over half. A weak moment can be several times too large, and even a large one may not be real.", "r²SCAN's large moments on Cr made several metals' volumes over 5% too large in our tests."], "caution": "Some of these results are doubtful; see the notes after them.", "values": {"magnetic_order": "ferrimagnetic", "kind_of_order_is_decided_in_this_method": true, "net_moment_μB_per_formula_unit": 1.86, "magnetisation_T": 0.11, "site_moments_μB": {"Cr1": -2.84, "Cr2": -2.71, "Cr3": 2.86, "Cr4": 2.41, "Al1": 0.04, "Al2": -0.04, "Al4": -0.09, "Al5": -0.09}, "spin_polarisation_at_fermi_level_percent": -19, "list_of_orders": [{"order": "the ground state's order (spins opposed in none of the Cr1–Cr2 pairs at 2.63 Å, all of the Cr2–Cr4 pairs at 2.65 Å, all of the Cr1–Cr3 pairs at 2.69 Å and all of the Cr2–Cr4 pairs at 3.49 Å)", "energy_meV_per_magnetic_atom": -179}, {"order": "spins opposed in none of the Cr1–Cr2 pairs at 2.63 Å, all of the Cr2–Cr4 pairs at 2.65 Å, all of the Cr1–Cr3 pairs at 2.69 Å and none of the Cr2–Cr4 pairs at 3.49 Å", "energy_meV_per_magnetic_atom": -125}, {"order": "spins opposed in all of the Cr1–Cr2 pairs at 2.63 Å, all of the Cr2–Cr4 pairs at 2.65 Å, none of the Cr1–Cr3 pairs at 2.69 Å and all of the Cr2–Cr4 pairs at 3.49 Å", "energy_meV_per_magnetic_atom": -113}, {"order": "spins opposed in all of the Cr1–Cr2 pairs at 2.63 Å, none of the Cr2–Cr4 pairs at 2.65 Å, all of the Cr1–Cr3 pairs at 2.69 Å and none of the Cr2–Cr4 pairs at 3.49 Å", "energy_meV_per_magnetic_atom": 0}]}, "structure": {"cell": {"a": 13, "c": 7.945}, "sites": [["Cr", "3a", 0, 0, 0], ["Cr", "9b", 0.074, 0.926, 0.7441], ["Cr", "9b", 0.1172, 0.8828, 0.0646], ["Cr", "9b", 0.2186, 0.7814, 0.5845], ["Al", "3a", 0, 0, 0.4977], ["Al", "9b", 0.1169, 0.8831, 0.4292], ["Al", "9b", 0.2157, 0.7843, 0.244], ["Al", "9b", 0.2527, 0.7473, 0.9033], ["Al", "18c", 0.0074, 0.3786, 0.4702]], "relaxed_in": "r²SCAN", "starting_structure": "a measured one from the Crystallography Open Database"}, "ground_state": {"method": "r²SCAN", "program": "dft", "energy_above_hull_meV_per_atom": 165}, "notes_on_the_results": {"notes": ["By their coarse meshes of k-points, the list's energies can be several meV off.", "The polarisation is averaged over about 0.1 eV, and is negative since it favours the minority spin.", "Spins are parallel out to 2.63 Å, and opposed in all of the Cr2–Cr4 pairs at 2.65 Å and in all of the Cr1–Cr4 pairs at 2.66 Å.", "This is the lowest state found from 95 collinear starts. The list's distances and energies, per Cr, are from rougher runs with fewer k-points, on one structure close to the final one. With the two compared states relaxed and with the full k-points, this state lies 21 meV per Cr below the state that parallel spins led to. Some spins of a parallel start turned over by themselves, so there is no relaxed parallel state to compare with. The list leaves out further states, from +8.6 up."]}}